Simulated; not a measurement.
{"material": "amorphous Si₀.₉Hf₀.₁O₂ on Si", "family": "amorphous insulators on silicon, germanium and other cubic channels", "design": {"channel": "Si", "host": "Si", "guest": "Hf", "share": 0.1, "nitrogen": 0}, "what": "one cell of amorphous Si₀.₉Hf₀.₁O₂", "formula": "Hf4O76Si34", "method": "Quenched from the melt with the learned potential PET-MAD, which also gave the vibrations, and relaxed with its cell in r²SCAN (our DFT code). The gap with vibrations is from one snapshot, so its difference from the gap at rest is noisy. A gap is at Γ. It passes over one filled level for every 20 anions, and up to as many empty ones that are spread over fewer than ten atoms. The optical permittivity is from r²SCAN in VASP.", "check_against_measurements": {"summary": "This method failed its check, against internal photoemission from one group on 12 channels and photoemission from seven groups on silicon. Between channels, a change in the insulator's conduction edge over the channel's valence edge was 0.68 eV off (root mean square), where 0.5 was allowed and predicting no change gives 0.70. A change of insulator was 0.69 eV off for electrons, against 0.64, and 0.87 for holes, against 0.92. Without silica, both were about twice as far off as predicting no change. Against internal photoemission, the conduction edges of insulators other than silica lay 0.5 eV too low on silicon, on average, and 0.5 eV too high on germanium. Barriers for holes were 0.7 eV too high on average, and Al₂O₃'s and HfO₂'s on silicon 0.9 to 2.3 eV too high. Nine of the alloy channels weren't compared, SiGe among them. The channel's gap, which the barrier for electrons subtracts, is unchecked, as are the density, the permittivity and the bonds.", "properties": {}}, "caveats": ["By our own rule, a cell is partly crystallised if its cations' strongest Bragg peak is over half a perfect crystal's. Glassy ones have 0.15 to 0.4 of it, and some lie between.", "The hybrid's gaps of these glasses can miss those of real films by about 2 eV either way. Silica's is 9.9 eV against a measured 8.9 (Afanas'ev and Stesmans, 2000)."], "quench_ps": 13.8, "partly_crystallised": false, "density_g_cm3": 2.445, "optical_permittivity_zz": 2.069, "gap_ev": {"r2scan": 6.332, "hse06": 7.412, "dielectric_dependent_pbe0": 10.627, "dielectric_dependent_pbe0_with_vibrations": 9.43}, "cations": {"Hf": {"anions_around": 4.75, "median_bond_angstrom": 1.968}, "Si": {"anions_around": 3.971, "median_bond_angstrom": 1.621}}, "largest_force_left_ev_angstrom": 0.038, "structure_from_learned_potential": {"lattice_angstrom": [[12.488, 0.0, 0.0], [0.0, 12.488, 0.0], [0.0, 0.0, 12.488]], "sites_fractional": [["O", 0.7839, 0.8969, 0.6844], ["O", 0.2544, 0.1163, 0.6999], ["O", 0.8952, 0.439, 0.5029], ["O", 0.2878, 0.9523, 0.2953], ["Si", 0.3555, 0.5678, 0.8049], ["Si", 0.0338, 0.946, 0.5677], ["Si", 0.8234, 0.2178, 0.7516], ["Si", 0.1227, 0.5076, 0.2706], ["O", 0.9643, 0.3306, 0.0578], ["O", 0.0146, 0.4062, 0.6691], ["O", 0.1998, 0.9986, 0.8604], ["Si", 0.8219, 0.0117, 0.4452], ["O", 0.9332, 0.9608, 0.4879], ["O", 0.1342, 0.2448, 0.5896], ["O", 0.5289, 0.2474, 0.9435], ["Si", 0.8953, 0.8916, 0.7516], ["Si", 0.5758, 0.5776, 0.8707], ["O", 0.0011, 0.6281, 0.5001], ["O", 0.8835, 0.1402, 0.1483], ["Si", 0.4822, 0.9603, 0.6825], ["O", 0.0461, 0.0616, 0.2656], ["Si", 0.918, 0.0685, 0.2466], ["O", 0.1929, 0.0057, 0.0666], ["Si", 0.4296, 0.1088, 0.5028], ["O", 0.3595, 0.5575, 0.4932], ["O", 0.4013, 0.9903, 0.7784], ["Si", 0.2908, 0.6014, 0.3924], ["O", 0.6082, 0.6438, 0.9787], ["O", 0.3406, 0.3519, 0.9158], ["O", 0.6724, 0.9827, 0.1931], ["O", 0.3463, 0.1497, 0.8901], ["O", 0.9528, 0.7774, 0.7861], ["O", 0.8742, 0.9215, 0.8795], ["Si", 0.0516, 0.423, 0.0604], ["O", 0.6492, 0.4783, 0.835], ["O", 0.939, 0.6869, 0.1875], ["O", 0.4521, 0.2721, 0.7509], ["O", 0.5953, 0.3816, 0.6453], ["O", 0.8554, 0.1023, 0.358], ["Si", 0.0812, 0.726, 0.4665], ["Si", 0.7599, 0.9061, 0.2545], ["Si", 0.4921, 0.3028, 0.6307], ["O", 0.9077, 0.7244, 0.9866], ["O", 0.4664, 0.7184, 0.1205], ["O", 0.9958, 0.5393, 0.0394], ["O", 0.4012, 0.36, 0.5587], ["O", 0.452, 0.5403, 0.8885], ["O", 0.7453, 0.2236, 0.9951], ["Si", 0.9085, 0.6283, 0.0736], ["O", 0.4991, 0.816, 0.306], ["Si", 0.4158, 0.2564, 0.8735], ["Si", 0.2254, 0.4017, 0.879], ["O", 0.2296, 0.4967, 0.3428], ["O", 0.5698, 0.6644, 0.7736], ["O", 0.0297, 0.088, 0.9687], ["O", 0.1179, 0.4252, 0.1724], ["O", 0.8279, 0.5874, 0.3722], ["Si", 0.5924, 0.9686, 0.0915], ["Hf", 0.9151, 0.1949, 0.0016], ["O", 0.7939, 0.5788, 0.1073], ["Si", 0.4723, 0.7509, 0.7863], ["Si", 0.0521, 0.7307, 0.2333], ["O", 0.4921, 0.8326, 0.6902], ["Si", 0.1337, 0.3577, 0.6546], ["O", 0.8789, 0.9444, 0.2207], ["O", 0.126, 0.0355, 0.5488], ["O", 0.434, 0.9955, 0.5686], ["Si", 0.1174, 0.9943, 0.9614], ["O", 0.472, 0.0817, 0.3848], ["O", 0.1873, 0.3399, 0.7717], ["O", 0.5845, 0.6213, 0.2671], ["Si", 0.2975, 0.0619, 0.8079], ["Si", 0.7254, 0.0123, 0.6639], ["O", 0.9863, 0.96, 0.6881], ["O", 0.8638, 0.2647, 0.6355], ["Hf", 0.7418, 0.6321, 0.2479], ["O", 0.6118, 0.0573, 0.996], ["O", 0.7394, 0.7837, 0.2274], ["O", 0.2066, 0.4436, 0.5888], ["O", 0.6133, 0.8508, 0.0438], ["Si", 0.334, 0.4679, 0.5817], ["Si", 0.6324, 0.1803, 0.9731], ["Si", 0.2029, 0.1344, 0.5832], ["Hf", 0.4406, 0.9603, 0.2887], ["Si", 0.6873, 0.4023, 0.7365], ["Si", 0.4813, 0.699, 0.2512], ["O", 0.4723, 0.7909, 0.9109], ["O", 0.4743, 0.99, 0.1379], ["O", 0.38, 0.5032, 0.6967], ["O", 0.7486, 0.9235, 0.3829], ["Si", 0.9332, 0.5393, 0.4301], ["O", 0.7975, 0.4522, 0.6877], ["O", 0.1022, 0.828, 0.1695], ["Si", 0.9535, 0.8191, 0.913], ["O", 0.2439, 0.5285, 0.8549], ["O", 0.3717, 0.6513, 0.3042], ["O", 0.7848, 0.0948, 0.7431], ["O", 0.5093, 0.1921, 0.5649], ["O", 0.7127, 0.2834, 0.7832], ["Hf", 0.1574, 0.9664, 0.2108], ["O", 0.0812, 0.8255, 0.5496], ["O", 0.1381, 0.3935, 0.9699], ["O", 0.356, 0.6934, 0.774], ["O", 0.7463, 0.052, 0.5425], ["Si", 0.5379, 0.7488, 0.016], ["O", 0.3038, 0.1453, 0.5009], ["O", 0.0145, 0.4929, 0.3398], ["Si", 0.8941, 0.3915, 0.6223], ["O", 0.1322, 0.6295, 0.2256], ["O", 0.9091, 0.2308, 0.8433], ["O", 0.2029, 0.6851, 0.4423], ["O", 0.0627, 0.8743, 0.9551], ["O", 0.6008, 0.0105, 0.697], ["O", 0.0335, 0.7721, 0.3546]]}, "structure_after_r2scan": {"lattice_angstrom": [[12.198, 0.127, 0.244], [0.127, 12.674, -0.129], [0.244, -0.129, 12.681]], "sites_fractional": [["O", 0.7869, 0.9007, 0.6882], ["O", 0.2442, 0.1093, 0.7005], ["O", 0.901, 0.4351, 0.5029], ["O", 0.2861, 0.9634, 0.298], ["Si", 0.3513, 0.576, 0.797], ["Si", 0.0354, 0.9451, 0.5631], ["Si", 0.8334, 0.2197, 0.7554], ["Si", 0.1254, 0.5068, 0.2628], ["O", 0.9589, 0.337, 0.0562], ["O", 0.0184, 0.4087, 0.6686], ["O", 0.1902, 0.9985, 0.8614], ["Si", 0.821, 0.017, 0.4481], ["O", 0.9349, 0.9646, 0.4861], ["O", 0.1377, 0.2429, 0.5893], ["O", 0.5202, 0.2293, 0.9371], ["Si", 0.8992, 0.8922, 0.7527], ["Si", 0.5729, 0.5794, 0.8673], ["O", 0.9939, 0.6263, 0.5037], ["O", 0.8755, 0.1546, 0.1556], ["Si", 0.4872, 0.9647, 0.6935], ["O", 0.0416, 0.0654, 0.2592], ["Si", 0.9105, 0.0778, 0.2461], ["O", 0.1926, 0.0007, 0.0652], ["Si", 0.442, 0.1012, 0.5077], ["O", 0.3639, 0.5451, 0.4806], ["O", 0.3993, 0.9989, 0.786], ["Si", 0.2922, 0.5911, 0.3865], ["O", 0.6064, 0.6413, 0.9747], ["O", 0.3452, 0.3595, 0.9063], ["O", 0.6538, 0.9749, 0.2032], ["O", 0.3235, 0.1604, 0.8864], ["O", 0.9597, 0.7805, 0.7862], ["O", 0.8718, 0.9223, 0.8795], ["Si", 0.0494, 0.4257, 0.055], ["O", 0.6454, 0.4771, 0.8335], ["O", 0.9411, 0.6919, 0.181], ["O", 0.4518, 0.2602, 0.7463], ["O", 0.5997, 0.3737, 0.6488], ["O", 0.8517, 0.1069, 0.363], ["Si", 0.0757, 0.7197, 0.4645], ["Si", 0.7543, 0.9109, 0.2603], ["Si", 0.4978, 0.2959, 0.6304], ["O", 0.9049, 0.7261, 0.9828], ["O", 0.4656, 0.7187, 0.1219], ["O", 0.9973, 0.5426, 0.0339], ["O", 0.4091, 0.3577, 0.5624], ["O", 0.4449, 0.5475, 0.8807], ["O", 0.7378, 0.2177, 0.9936], ["Si", 0.9088, 0.6338, 0.0692], ["O", 0.4915, 0.8138, 0.3061], ["Si", 0.4096, 0.2531, 0.8675], ["Si", 0.2268, 0.4063, 0.8701], ["O", 0.2344, 0.4908, 0.3298], ["O", 0.5724, 0.6666, 0.7746], ["O", 0.0206, 0.085, 0.9805], ["O", 0.1164, 0.4275, 0.1634], ["O", 0.8251, 0.5836, 0.3756], ["Si", 0.5873, 0.9609, 0.0941], ["Hf", 0.9098, 0.2005, 0.0065], ["O", 0.7926, 0.5868, 0.1079], ["Si", 0.4732, 0.7548, 0.7922], ["Si", 0.0543, 0.7283, 0.2331], ["O", 0.4992, 0.8391, 0.7034], ["Si", 0.1395, 0.3564, 0.6512], ["O", 0.8688, 0.9575, 0.2157], ["O", 0.1285, 0.0334, 0.5443], ["O", 0.4469, 0.9951, 0.5787], ["Si", 0.1117, 0.992, 0.9671], ["O", 0.4848, 0.0692, 0.3903], ["O", 0.1948, 0.342, 0.7644], ["O", 0.5884, 0.6248, 0.2641], ["Si", 0.2863, 0.0653, 0.8091], ["Si", 0.7309, 0.0174, 0.6711], ["O", 0.9905, 0.9573, 0.6852], ["O", 0.8752, 0.2648, 0.6397], ["Hf", 0.7482, 0.6377, 0.2523], ["O", 0.614, 0.0499, 0.0049], ["O", 0.7431, 0.788, 0.2388], ["O", 0.2109, 0.44, 0.5835], ["O", 0.6173, 0.8453, 0.0447], ["Si", 0.34, 0.4669, 0.5766], ["Si", 0.626, 0.169, 0.9737], ["Si", 0.2039, 0.13, 0.5837], ["Hf", 0.4428, 0.9592, 0.2887], ["Si", 0.6889, 0.3993, 0.7377], ["Si", 0.4805, 0.6988, 0.2491], ["O", 0.4706, 0.7912, 0.9169], ["O", 0.4627, 0.9817, 0.1351], ["O", 0.3803, 0.5172, 0.6855], ["O", 0.746, 0.9325, 0.3867], ["Si", 0.9318, 0.5369, 0.4322], ["O", 0.7983, 0.4515, 0.6863], ["O", 0.1083, 0.8282, 0.1808], ["Si", 0.952, 0.8205, 0.9123], ["O", 0.238, 0.5312, 0.8455], ["O", 0.3715, 0.6463, 0.3005], ["O", 0.7949, 0.0985, 0.7446], ["O", 0.5206, 0.1884, 0.5612], ["O", 0.7192, 0.2862, 0.7866], ["Hf", 0.1589, 0.9686, 0.2098], ["O", 0.0801, 0.8238, 0.5409], ["O", 0.1367, 0.3933, 0.9615], ["O", 0.3541, 0.7016, 0.7763], ["O", 0.7458, 0.0544, 0.5504], ["Si", 0.5379, 0.7473, 0.0167], ["O", 0.3133, 0.1389, 0.5076], ["O", 0.0175, 0.4955, 0.3386], ["Si", 0.8991, 0.3902, 0.6211], ["O", 0.1358, 0.6267, 0.2204], ["O", 0.9159, 0.2297, 0.8481], ["O", 0.1995, 0.6729, 0.4397], ["O", 0.058, 0.8738, 0.9616], ["O", 0.6043, 0.0183, 0.7128], ["O", 0.0247, 0.7588, 0.3552]]}, "run_times": ["r²SCAN and HSE06 on the channel's crystal in our DFT code (8 atoms): 26 s on 16 vCPUs (Intel Xeon).", "melt, quench and vibrations of the glass with PET-MAD, 6 runs (114 atoms): 2,569 to 2,647 s each on 4 vCPUs (AMD EPYC).", "r²SCAN relaxation of the glass in our DFT code, 6 runs (114 atoms): 123 to 323 s each on 16 vCPUs (AMD EPYC, Intel Xeon).", "levels of the glass in our DFT code, once with HSE06 and twice with dielectric-dependent PBE0, 6 runs (114 atoms): 223 to 369 s each on 16 vCPUs (AMD EPYC, Intel Xeon).", "melt and quench of the insulator on the channel with PET-MAD, 10 runs (230 atoms): 730 to 1,967 s each on 16 vCPUs (AMD EPYC, Intel Xeon).", "r²SCAN relaxation of the stack in our DFT code, 10 runs (230 atoms): 109 to 243 s each on 16 vCPUs (AMD EPYC, Intel Xeon)."]}